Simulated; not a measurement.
{"material": "amorphous Si₀.₇Sc₀.₃O₁.₈₅ on 4H-SiC", "family": "amorphous insulators on GaN and silicon carbide", "design": {"channel": "4H-SiC", "host": "Si", "guest": "Sc", "share": 0.3, "nitrogen": 0}, "what": "one periodic stack of amorphous Si₀.₇Sc₀.₃O₁.₈₅ and 4H-SiC(0001), with two interfaces", "formula": "Sc12C120H24O86Si148", "method": "Quenched from the melt with the learned potential PET-MAD, and partly relaxed in r²SCAN with the channel's inner planes held. The barriers use this stack's line-up, HSE06 edges for the channel, and dielectric-dependent PBE0 edges for the vibrating glass. The channel is two mirrored halves, whose backs are capped with hydrogen and face each other across a gap.", "check_against_measurements": {"summary": "Barriers for holes were compared with 18 photoemission values from three groups, mostly of simple oxides on GaN. A change of insulator within one group's values was 0.63 eV off, against 1.03 eV for predicting no change, but among the metal oxides alone it was hardly better than predicting no change. Barriers for electrons failed the same check (1.6 eV off, no better than no change), and oxynitrides, the interface's own dipole and the other properties are unchecked.", "properties": {"barrier for holes": {"bar": "missed, with an error in a change of 0.63 eV, where 0.5 was allowed and predicting no change gives 1.03", "least_change_taken_as_resolved": "0.65 eV"}}, "failed": {"barrier for electrons": "an error in a change of 1.63 eV, against a bar of 0.50 and 1.60 for predicting no change"}}, "known_limit": "Against 12 measured cases on GaN and SiC, ten of this method's conduction edges were within about 0.8 eV, as often high as low. MgO's was about 3 eV too low, and that of an oxide of Al and Ti 1.5 eV too high. So a change in the barrier for electrons between insulators was no better than predicting none.", "caveats": ["By our own rule, a cell is partly crystallised if its cations' strongest Bragg peak is over half a perfect crystal's. Glassy ones have 0.15 to 0.4 of it, and some lie between.", "The hybrid's gaps of these glasses can miss those of real films by about 2 eV either way. Silica's is 9.9 eV against a measured 8.9 (Afanas'ev and Stesmans, 2000), and MgO's barriers on GaN are 2.3 eV for holes and 0.1 for electrons, against a measured 1.2 and 2.8 (Supardan and colleagues, 2019)."], "against_photoemission": "This very pair wasn't compared. In the check's SiO₂ on 4H-SiC, the insulator's conduction edge over the channel's valence edge is 0.13 eV above one group's measured value, and the barrier for holes is 0.88 eV above one group's measured value. This design may miss by another amount.", "quench_ps": 13.8, "partly_crystallised": false, "strongest_bragg_peak_of_the_cations": 0.15, "barriers_ev": {"electrons": 2.944, "holes": 2.175}, "r2scan_gap_at_one_k_point_ev": 1.732, "largest_force_left_ev_angstrom": 0.081, "structure_from_learned_potential": {"lattice_angstrom": [[9.228, 5.328, 0.0], [-9.228, 5.328, 0.0], [0.0, 0.0, 46.879]], "sites_fractional": [["Si", 0.9975, 0.505, 0.5841], ["Si", 0.1655, 0.8327, 0.5778], ["Si", 0.0011, 0.0063, 0.5848], ["Si", 0.1656, 0.3417, 0.5848], ["Si", 0.333, 0.6746, 0.5882], ["Si", 0.3281, 0.1703, 0.5865], ["Si", 0.4989, 0.5009, 0.5851], ["Si", 0.6663, 0.8375, 0.5826], ["Si", 0.5049, 0.0031, 0.5839], ["Si", 0.6729, 0.335, 0.5864], ["Si", 0.8246, 0.6613, 0.5857], ["Si", 0.8338, 0.1691, 0.5822], ["C", 0.1676, 0.6682, 0.5706], ["C", 0.3334, 0.0033, 0.5732], ["C", 0.1662, 0.1721, 0.5714], ["C", 0.3344, 0.5066, 0.5727], ["C", 0.4975, 0.8344, 0.5707], ["C", 0.4995, 0.3323, 0.5732], ["C", 0.6648, 0.6681, 0.5713], ["C", 0.8361, 0.0019, 0.5698], ["C", 0.6667, 0.1692, 0.57], ["C", 0.8314, 0.5031, 0.5706], ["C", 0.9964, 0.8329, 0.5733], ["C", 0.9993, 0.3381, 0.5709], ["Si", 0.1673, 0.6665, 0.5302], ["Si", 0.3342, 0.0013, 0.5307], ["Si", 0.1668, 0.1686, 0.5311], ["Si", 0.334, 0.5018, 0.5317], ["Si", 0.4992, 0.8328, 0.5309], ["Si", 0.4998, 0.333, 0.5319], ["Si", 0.6659, 0.6662, 0.5309], ["Si", 0.8341, 0.0006, 0.5302], ["Si", 0.6668, 0.1674, 0.5305], ["Si", 0.8323, 0.5001, 0.5309], ["Si", 0.9983, 0.8324, 0.5307], ["Si", 0.9997, 0.334, 0.5308], ["C", 0.1667, 0.5, 0.5176], ["C", 0.3333, 0.8333, 0.5176], ["C", 0.1667, 1.0, 0.5176], ["C", 0.3333, 0.3333, 0.5176], ["C", 0.5, 0.6667, 0.5176], ["C", 0.5, 0.1667, 0.5176], ["C", 0.6667, 0.5, 0.5176], ["C", 0.8333, 0.8333, 0.5176], ["C", 0.6667, 1.0, 0.5176], ["C", 0.8333, 0.3333, 0.5176], ["C", 0.0, 0.6667, 0.5176], ["C", 0.0, 0.1667, 0.5176], ["Si", 0.1667, 0.5, 0.4772], ["Si", 0.3333, 0.8333, 0.4772], ["Si", 0.1667, 1.0, 0.4772], ["Si", 0.3333, 0.3333, 0.4772], ["Si", 0.5, 0.6667, 0.4772], ["Si", 0.5, 0.1667, 0.4772], ["Si", 0.6667, 0.5, 0.4772], ["Si", 0.8333, 0.8333, 0.4772], ["Si", 0.6667, 1.0, 0.4772], ["Si", 0.8333, 0.3333, 0.4772], ["Si", 0.0, 0.6667, 0.4772], ["Si", 0.0, 0.1667, 0.4772], ["C", 0.1667, 0.6667, 0.4637], ["C", 0.3333, 0.0, 0.4637], ["C", 0.1667, 0.1667, 0.4637], ["C", 0.3333, 0.5, 0.4637], ["C", 0.5, 0.8333, 0.4637], ["C", 0.5, 0.3333, 0.4637], ["C", 0.6667, 0.6667, 0.4637], ["C", 0.8333, 0.0, 0.4637], ["C", 0.6667, 0.1667, 0.4637], ["C", 0.8333, 0.5, 0.4637], ["C", 0.0, 0.8333, 0.4637], ["C", 0.0, 0.3333, 0.4637], ["Si", 0.1667, 0.6667, 0.4234], ["Si", 0.3333, 0.0, 0.4234], ["Si", 0.1667, 0.1667, 0.4234], ["Si", 0.3333, 0.5, 0.4234], ["Si", 0.5, 0.8333, 0.4234], ["Si", 0.5, 0.3333, 0.4234], ["Si", 0.6667, 0.6667, 0.4234], ["Si", 0.8333, 0.0, 0.4234], ["Si", 0.6667, 0.1667, 0.4234], ["Si", 0.8333, 0.5, 0.4234], ["Si", 0.0, 0.8333, 0.4234], ["Si", 0.0, 0.3333, 0.4234], ["C", 1.0, 0.5, 0.4101], ["C", 0.1667, 0.8333, 0.4101], ["C", 0.0, 0.0, 0.4101], ["C", 0.1667, 0.3333, 0.4101], ["C", 0.3333, 0.6667, 0.4101], ["C", 0.3333, 0.1667, 0.4101], ["C", 0.5, 0.5, 0.4101], ["C", 0.6667, 0.8333, 0.4101], ["C", 0.5, 1.0, 0.4101], ["C", 0.6667, 0.3333, 0.4101], ["C", 0.8333, 0.6667, 0.4101], ["C", 0.8333, 0.1667, 0.4101], ["Si", 1.0, 0.5, 0.3697], ["Si", 0.1667, 0.8333, 0.3697], ["Si", 0.0, 0.0, 0.3697], ["Si", 0.1667, 0.3333, 0.3697], ["Si", 0.3333, 0.6667, 0.3697], ["Si", 0.3333, 0.1667, 0.3697], ["Si", 0.5, 0.5, 0.3697], ["Si", 0.6667, 0.8333, 0.3697], ["Si", 0.5, 1.0, 0.3697], ["Si", 0.6667, 0.3333, 0.3697], ["Si", 0.8333, 0.6667, 0.3697], ["Si", 0.8333, 0.1667, 0.3697], ["C", 0.1667, 0.6667, 0.3563], ["C", 0.3333, 0.0, 0.3563], ["C", 0.1667, 0.1667, 0.3563], ["C", 0.3333, 0.5, 0.3563], ["C", 0.5, 0.8333, 0.3563], ["C", 0.5, 0.3333, 0.3563], ["C", 0.6667, 0.6667, 0.3563], ["C", 0.8333, 0.0, 0.3563], ["C", 0.6667, 0.1667, 0.3563], ["C", 0.8333, 0.5, 0.3563], ["C", 0.0, 0.8333, 0.3563], ["C", 0.0, 0.3333, 0.3563], ["H", 0.1667, 0.6667, 0.3335], ["H", 0.3333, 0.0, 0.3335], ["H", 0.1667, 0.1667, 0.3335], ["H", 0.3333, 0.5, 0.3335], ["H", 0.5, 0.8333, 0.3335], ["H", 0.5, 0.3333, 0.3335], ["H", 0.6667, 0.6667, 0.3335], ["H", 0.8333, 0.0, 0.3335], ["H", 0.6667, 0.1667, 0.3335], ["H", 0.8333, 0.5, 0.3335], ["H", 0.0, 0.8333, 0.3335], ["H", 0.0, 0.3333, 0.3335], ["Si", 0.0005, 0.5037, 0.9997], ["Si", 0.1701, 0.8358, 0.0006], ["Si", 0.0005, 0.0005, 0.0014], ["Si", 0.1594, 0.3286, 0.9987], ["Si", 0.3314, 0.6629, 0.9977], ["Si", 0.3347, 0.1675, 0.0], ["Si", 0.4962, 0.5023, 0.9995], ["Si", 0.6706, 0.8321, 0.9992], ["Si", 0.4995, 0.0017, 0.0009], ["Si", 0.6653, 0.3422, 0.001], ["Si", 0.8342, 0.6691, 0.0009], ["Si", 0.8243, 0.1661, 0.9989], ["C", 0.1685, 0.6685, 0.0128], ["C", 0.3352, 0.0017, 0.0141], ["C", 0.1676, 0.1669, 0.0128], ["C", 0.3269, 0.4968, 0.0129], ["C", 0.5017, 0.8338, 0.0112], ["C", 0.4967, 0.3352, 0.0135], ["C", 0.6663, 0.6669, 0.0139], ["C", 0.8323, 0.0028, 0.013], ["C", 0.663, 0.1701, 0.0132], ["C", 0.8348, 0.5036, 0.0138], ["C", 0.0025, 0.8344, 0.0141], ["C", 0.9942, 0.3319, 0.0121], ["Si", 0.1671, 0.6667, 0.0534], ["Si", 0.3339, 0.0004, 0.0542], ["Si", 0.1673, 0.1672, 0.0536], ["Si", 0.3317, 0.4992, 0.0532], ["Si", 0.5003, 0.833, 0.0531], ["Si", 0.499, 0.3337, 0.0537], ["Si", 0.6665, 0.6668, 0.0538], ["Si", 0.8329, 0.0006, 0.0536], ["Si", 0.666, 0.1672, 0.0538], ["Si", 0.8338, 0.5009, 0.0539], ["Si", 0.0005, 0.8332, 0.0541], ["Si", 0.999, 0.333, 0.0531], ["C", 0.1667, 0.5, 0.067], ["C", 0.3333, 0.8333, 0.067], ["C", 0.1667, 1.0, 0.067], ["C", 0.3333, 0.3333, 0.067], ["C", 0.5, 0.6667, 0.067], ["C", 0.5, 0.1667, 0.067], ["C", 0.6667, 0.5, 0.067], ["C", 0.8333, 0.8333, 0.067], ["C", 0.6667, 1.0, 0.067], ["C", 0.8333, 0.3333, 0.067], ["C", 0.0, 0.6667, 0.067], ["C", 0.0, 0.1667, 0.067], ["Si", 0.1667, 0.5, 0.1074], ["Si", 0.3333, 0.8333, 0.1074], ["Si", 0.1667, 1.0, 0.1074], ["Si", 0.3333, 0.3333, 0.1074], ["Si", 0.5, 0.6667, 0.1074], ["Si", 0.5, 0.1667, 0.1074], ["Si", 0.6667, 0.5, 0.1074], ["Si", 0.8333, 0.8333, 0.1074], ["Si", 0.6667, 1.0, 0.1074], ["Si", 0.8333, 0.3333, 0.1074], ["Si", 0.0, 0.6667, 0.1074], ["Si", 0.0, 0.1667, 0.1074], ["C", 0.1667, 0.6667, 0.1209], ["C", 0.3333, 0.0, 0.1209], ["C", 0.1667, 0.1667, 0.1209], ["C", 0.3333, 0.5, 0.1209], ["C", 0.5, 0.8333, 0.1209], ["C", 0.5, 0.3333, 0.1209], ["C", 0.6667, 0.6667, 0.1209], ["C", 0.8333, 0.0, 0.1209], ["C", 0.6667, 0.1667, 0.1209], ["C", 0.8333, 0.5, 0.1209], ["C", 0.0, 0.8333, 0.1209], ["C", 0.0, 0.3333, 0.1209], ["Si", 0.1667, 0.6667, 0.1611], ["Si", 0.3333, 0.0, 0.1611], ["Si", 0.1667, 0.1667, 0.1611], ["Si", 0.3333, 0.5, 0.1611], ["Si", 0.5, 0.8333, 0.1611], ["Si", 0.5, 0.3333, 0.1611], ["Si", 0.6667, 0.6667, 0.1611], ["Si", 0.8333, 0.0, 0.1611], ["Si", 0.6667, 0.1667, 0.1611], ["Si", 0.8333, 0.5, 0.1611], ["Si", 0.0, 0.8333, 0.1611], ["Si", 0.0, 0.3333, 0.1611], ["C", 1.0, 0.5, 0.1744], ["C", 0.1667, 0.8333, 0.1744], ["C", 0.0, 0.0, 0.1744], ["C", 0.1667, 0.3333, 0.1744], ["C", 0.3333, 0.6667, 0.1744], ["C", 0.3333, 0.1667, 0.1744], ["C", 0.5, 0.5, 0.1744], ["C", 0.6667, 0.8333, 0.1744], ["C", 0.5, 1.0, 0.1744], ["C", 0.6667, 0.3333, 0.1744], ["C", 0.8333, 0.6667, 0.1744], ["C", 0.8333, 0.1667, 0.1744], ["Si", 1.0, 0.5, 0.2148], ["Si", 0.1667, 0.8333, 0.2148], ["Si", 0.0, 0.0, 0.2148], ["Si", 0.1667, 0.3333, 0.2148], ["Si", 0.3333, 0.6667, 0.2148], ["Si", 0.3333, 0.1667, 0.2148], ["Si", 0.5, 0.5, 0.2148], ["Si", 0.6667, 0.8333, 0.2148], ["Si", 0.5, 1.0, 0.2148], ["Si", 0.6667, 0.3333, 0.2148], ["Si", 0.8333, 0.6667, 0.2148], ["Si", 0.8333, 0.1667, 0.2148], ["C", 0.1667, 0.6667, 0.2283], ["C", 0.3333, 0.0, 0.2283], ["C", 0.1667, 0.1667, 0.2283], ["C", 0.3333, 0.5, 0.2283], ["C", 0.5, 0.8333, 0.2283], ["C", 0.5, 0.3333, 0.2283], ["C", 0.6667, 0.6667, 0.2283], ["C", 0.8333, 0.0, 0.2283], ["C", 0.6667, 0.1667, 0.2283], ["C", 0.8333, 0.5, 0.2283], ["C", 0.0, 0.8333, 0.2283], ["C", 0.0, 0.3333, 0.2283], ["H", 0.1667, 0.6667, 0.2511], ["H", 0.3333, 0.0, 0.2511], ["H", 0.1667, 0.1667, 0.2511], ["H", 0.3333, 0.5, 0.2511], ["H", 0.5, 0.8333, 0.2511], ["H", 0.5, 0.3333, 0.2511], ["H", 0.6667, 0.6667, 0.2511], ["H", 0.8333, 0.0, 0.2511], ["H", 0.6667, 0.1667, 0.2511], ["H", 0.8333, 0.5, 0.2511], ["H", 0.0, 0.8333, 0.2511], ["H", 0.0, 0.3333, 0.2511], ["O", 0.3193, 0.6923, 0.6219], ["O", 0.6659, 0.468, 0.6655], ["O", 0.2713, 0.4025, 0.9182], ["O", 0.8827, 0.8515, 0.9195], ["O", 0.4616, 0.2907, 0.7707], ["Si", 0.924, 0.2281, 0.8311], ["O", 0.4435, 0.3118, 0.8749], ["Si", 0.4363, 0.6836, 0.8739], ["O", 0.2583, 0.4898, 0.6705], ["O", 0.1948, 0.6535, 0.7053], ["O", 0.4273, 0.6208, 0.721], ["O", 0.2994, 0.9212, 0.8581], ["Sc", 0.8141, 0.7377, 0.7769], ["Si", 0.5617, 0.4699, 0.8845], ["O", 0.8038, 0.7242, 0.8203], ["O", 0.1291, 0.2973, 0.9647], ["O", 0.8782, 0.3864, 0.7157], ["Si", 0.3221, 0.4766, 0.7025], ["O", 0.8662, 0.2049, 0.797], ["O", 0.1376, 0.2019, 0.6617], ["O", 0.893, 0.8362, 0.6809], ["O", 0.7109, 0.5473, 0.8665], ["Si", 0.7254, 0.7591, 0.6904], ["O", 0.4925, 0.0128, 0.9626], ["O", 0.1545, 0.9601, 0.6607], ["O", 0.0078, 0.1383, 0.832], ["O", 0.2993, 0.1567, 0.6213], ["O", 0.3392, 0.1471, 0.9646], ["O", 0.184, 0.3702, 0.7218], ["O", 0.5915, 0.4534, 0.9182], ["Si", 0.2997, 0.7675, 0.7849], ["Si", 0.7192, 0.5536, 0.8315], ["Si", 0.9246, 0.1225, 0.7744], ["O", 0.057, 0.4535, 0.7616], ["Sc", 0.2966, 0.872, 0.7233], ["O", 0.0986, 0.8867, 0.8185], ["O", 0.797, 0.6462, 0.6209], ["Sc", 0.0243, 0.5873, 0.7324], ["O", 0.0273, 0.4055, 0.833], ["O", 0.2769, 0.4196, 0.8243], ["Si", 0.1119, 0.3001, 0.9298], ["O", 0.4064, 0.7387, 0.9046], ["Sc", 0.8726, 0.4488, 0.6496], ["O", 0.9864, 0.9812, 0.9668], ["Si", 0.9662, 0.989, 0.8976], ["O", 0.6201, 0.2132, 0.9244], ["Sc", 0.8615, 0.4205, 0.7856], ["O", 0.4255, 0.4136, 0.6925], ["O", 0.0147, 0.0118, 0.6195], ["Si", 0.7827, 0.2302, 0.7302], ["Si", 0.9955, 0.5072, 0.9309], ["O", 0.003, 0.5155, 0.9655], ["Si", 0.6072, 0.9602, 0.6923], ["O", 0.4326, 0.873, 0.6875], ["Si", 0.3285, 0.003, 0.9501], ["O", 0.7828, 0.152, 0.9641], ["O", 0.3301, 0.1341, 0.8297], ["Si", 0.5243, 0.2311, 0.7472], ["O", 0.6933, 0.0169, 0.6626], ["O", 0.495, 0.5126, 0.9657], ["O", 0.8876, 0.9597, 0.7817], ["O", 0.1648, 0.3556, 0.6191], ["Sc", 0.3787, 0.3265, 0.8063], ["O", 0.6989, 0.8313, 0.964], ["O", 0.0053, 0.5269, 0.6176], ["O", 0.5579, 0.48, 0.8197], ["Si", 0.8502, 0.8373, 0.9528], ["Si", 0.6771, 0.0077, 0.6295], ["O", 0.6933, 0.6199, 0.7102], ["Sc", 0.2584, 0.7928, 0.8937], ["O", 0.801, 0.4724, 0.8192], ["O", 0.8425, 0.6915, 0.9659], ["O", 0.8207, 0.1484, 0.6167], ["O", 0.6625, 1.0, 0.9165], ["O", 0.3296, 0.4858, 0.7682], ["Si", 0.4621, 0.6408, 0.7558], ["O", 0.7039, 0.3439, 0.6199], ["O", 0.0099, 0.3682, 0.9221], ["Si", 0.1631, 0.3867, 0.7561], ["O", 0.5315, 0.0086, 0.6184], ["Si", 0.2032, 0.5123, 0.8307], ["O", 0.6722, 0.8618, 0.617], ["O", 0.8647, 0.1495, 0.7441], ["O", 0.5442, 0.8174, 0.8548], ["O", 0.844, 0.9488, 0.8732], ["O", 0.9832, 0.3511, 0.6601], ["Si", 0.6774, 0.3822, 0.933], ["Sc", 0.9587, 0.9357, 0.8353], ["Si", 0.0372, 0.8203, 0.6801], ["O", 0.3195, 0.9906, 0.916], ["O", 0.6676, 0.3674, 0.9671], ["O", 0.6766, 0.8644, 0.7051], ["O", 0.2251, 0.6348, 0.8072], ["Sc", 0.2444, 0.6872, 0.6654], ["O", 0.3348, 0.6566, 0.9636], ["Sc", 0.4204, 0.5829, 0.9346], ["O", 0.4362, 0.7704, 0.7678], ["Si", 0.153, 0.0858, 0.6417], ["O", 0.102, 0.231, 0.7718], ["O", 0.1028, 0.6538, 0.915], ["Si", 0.65, 0.5751, 0.6412], ["Si", 0.1244, 0.3438, 0.653], ["O", 0.6898, 0.2533, 0.7573], ["O", 0.6601, 0.1064, 0.71], ["O", 0.0309, 0.1393, 0.9152], ["Si", 0.5914, 0.4553, 0.6981], ["O", 0.2708, 0.6059, 0.8606], ["O", 0.7866, 0.1719, 0.8516], ["Si", 0.2682, 0.9604, 0.8251], ["O", 0.8378, 0.475, 0.9213], ["O", 0.1992, 0.8606, 0.9656], ["Sc", 0.6878, 0.9966, 0.8742], ["O", 0.6186, 0.6705, 0.764], ["O", 0.6323, 0.6893, 0.6612], ["Sc", 0.3108, 0.1087, 0.8753], ["O", 0.5005, 0.5837, 0.8861], ["O", 0.0245, 0.675, 0.665], ["O", 0.355, 0.9179, 0.8022], ["O", 0.0924, 0.9915, 0.8778], ["O", 0.1947, 0.7573, 0.759], ["O", 0.882, 0.5927, 0.7632], ["O", 0.5856, 0.3335, 0.718], ["Si", 0.6527, 0.097, 0.9404], ["O", 0.5113, 0.5022, 0.6201], ["O", 0.0955, 0.8309, 0.7121], ["O", 0.4148, 0.0684, 0.7372]]}, "structure_after_r2scan": {"lattice_angstrom": [[9.228, 5.328, 0.0], [-9.228, 5.328, 0.0], [0.0, 0.0, 46.879]], "sites_fractional": [["Si", 0.9984, 0.5033, 0.5837], ["Si", 0.1658, 0.8305, 0.5783], ["Si", 0.0008, 0.004, 0.5845], ["Si", 0.1663, 0.3384, 0.585], ["Si", 0.3329, 0.6711, 0.5883], ["Si", 0.328, 0.1676, 0.5862], ["Si", 0.4995, 0.4978, 0.5854], ["Si", 0.6661, 0.835, 0.583], ["Si", 0.5049, 0.0007, 0.5842], ["Si", 0.6734, 0.3328, 0.586], ["Si", 0.8258, 0.6592, 0.5857], ["Si", 0.8333, 0.1666, 0.5828], ["C", 0.1685, 0.6669, 0.5705], ["C", 0.3338, 0.0013, 0.573], ["C", 0.1662, 0.17, 0.5712], ["C", 0.3348, 0.5036, 0.5729], ["C", 0.4975, 0.8321, 0.5709], ["C", 0.4997, 0.3301, 0.573], ["C", 0.665, 0.6663, 0.5715], ["C", 0.8355, 0.9999, 0.57], ["C", 0.6667, 0.1668, 0.5701], ["C", 0.8321, 0.5012, 0.5703], ["C", 0.9967, 0.8311, 0.573], ["C", 0.9996, 0.3353, 0.5712], ["Si", 0.1675, 0.6664, 0.5302], ["Si", 0.3343, 0.0007, 0.5307], ["Si", 0.1667, 0.1683, 0.5311], ["Si", 0.3342, 0.5013, 0.5319], ["Si", 0.4992, 0.8324, 0.5311], ["Si", 0.4997, 0.3325, 0.5319], ["Si", 0.6659, 0.6659, 0.5311], ["Si", 0.8341, 0.0004, 0.5305], ["Si", 0.6669, 0.1669, 0.5307], ["Si", 0.8323, 0.4997, 0.5309], ["Si", 0.9984, 0.832, 0.5307], ["Si", 0.9995, 0.3333, 0.531], ["C", 0.1667, 0.5, 0.5176], ["C", 0.3333, 0.8333, 0.5176], ["C", 0.1667, 1.0, 0.5176], ["C", 0.3333, 0.3333, 0.5176], ["C", 0.5, 0.6667, 0.5176], ["C", 0.5, 0.1667, 0.5176], ["C", 0.6667, 0.5, 0.5176], ["C", 0.8333, 0.8333, 0.5176], ["C", 0.6667, 1.0, 0.5176], ["C", 0.8333, 0.3333, 0.5176], ["C", 0.0, 0.6667, 0.5176], ["C", 0.0, 0.1667, 0.5176], ["Si", 0.1667, 0.5, 0.4772], ["Si", 0.3333, 0.8333, 0.4772], ["Si", 0.1667, 1.0, 0.4772], ["Si", 0.3333, 0.3333, 0.4772], ["Si", 0.5, 0.6667, 0.4772], ["Si", 0.5, 0.1667, 0.4772], ["Si", 0.6667, 0.5, 0.4772], ["Si", 0.8333, 0.8333, 0.4772], ["Si", 0.6667, 1.0, 0.4772], ["Si", 0.8333, 0.3333, 0.4772], ["Si", 0.0, 0.6667, 0.4772], ["Si", 0.0, 0.1667, 0.4772], ["C", 0.1667, 0.6667, 0.4637], ["C", 0.3333, 0.0, 0.4637], ["C", 0.1667, 0.1667, 0.4637], ["C", 0.3333, 0.5, 0.4637], ["C", 0.5, 0.8333, 0.4637], ["C", 0.5, 0.3333, 0.4637], ["C", 0.6667, 0.6667, 0.4637], ["C", 0.8333, 0.0, 0.4637], ["C", 0.6667, 0.1667, 0.4637], ["C", 0.8333, 0.5, 0.4637], ["C", 0.0, 0.8333, 0.4637], ["C", 0.0, 0.3333, 0.4637], ["Si", 0.1667, 0.6667, 0.4234], ["Si", 0.3333, 0.0, 0.4234], ["Si", 0.1667, 0.1667, 0.4234], ["Si", 0.3333, 0.5, 0.4234], ["Si", 0.5, 0.8333, 0.4234], ["Si", 0.5, 0.3333, 0.4234], ["Si", 0.6667, 0.6667, 0.4234], ["Si", 0.8333, 0.0, 0.4234], ["Si", 0.6667, 0.1667, 0.4234], ["Si", 0.8333, 0.5, 0.4234], ["Si", 0.0, 0.8333, 0.4234], ["Si", 0.0, 0.3333, 0.4234], ["C", 1.0, 0.5, 0.4101], ["C", 0.1667, 0.8333, 0.4101], ["C", 0.0, 0.0, 0.4101], ["C", 0.1667, 0.3333, 0.4101], ["C", 0.3333, 0.6667, 0.4101], ["C", 0.3333, 0.1667, 0.4101], ["C", 0.5, 0.5, 0.4101], ["C", 0.6667, 0.8333, 0.4101], ["C", 0.5, 1.0, 0.4101], ["C", 0.6667, 0.3333, 0.4101], ["C", 0.8333, 0.6667, 0.4101], ["C", 0.8333, 0.1667, 0.4101], ["Si", 1.0, 0.5, 0.3697], ["Si", 0.1667, 0.8333, 0.3697], ["Si", 0.0, 0.0, 0.3697], ["Si", 0.1667, 0.3333, 0.3697], ["Si", 0.3333, 0.6667, 0.3697], ["Si", 0.3333, 0.1667, 0.3697], ["Si", 0.5, 0.5, 0.3697], ["Si", 0.6667, 0.8333, 0.3697], ["Si", 0.5, 1.0, 0.3697], ["Si", 0.6667, 0.3333, 0.3697], ["Si", 0.8333, 0.6667, 0.3697], ["Si", 0.8333, 0.1667, 0.3697], ["C", 0.1667, 0.6667, 0.3563], ["C", 0.3333, 0.0, 0.3563], ["C", 0.1667, 0.1667, 0.3563], ["C", 0.3333, 0.5, 0.3563], ["C", 0.5, 0.8333, 0.3563], ["C", 0.5, 0.3333, 0.3563], ["C", 0.6667, 0.6667, 0.3563], ["C", 0.8333, 0.0, 0.3563], ["C", 0.6667, 0.1667, 0.3563], ["C", 0.8333, 0.5, 0.3563], ["C", 0.0, 0.8333, 0.3563], ["C", 0.0, 0.3333, 0.3563], ["H", 0.1667, 0.6667, 0.3335], ["H", 0.3333, 0.0, 0.3335], ["H", 0.1667, 0.1667, 0.3335], ["H", 0.3333, 0.5, 0.3335], ["H", 0.5, 0.8333, 0.3335], ["H", 0.5, 0.3333, 0.3335], ["H", 0.6667, 0.6667, 0.3335], ["H", 0.8333, 0.0, 0.3335], ["H", 0.6667, 0.1667, 0.3335], ["H", 0.8333, 0.5, 0.3335], ["H", 0.0, 0.8333, 0.3335], ["H", 0.0, 0.3333, 0.3335], ["Si", 0.0013, 0.5013, 0.9998], ["Si", 0.1702, 0.8338, 0.0007], ["Si", 0.0007, 0.9987, 0.0015], ["Si", 0.1601, 0.3262, 0.9986], ["Si", 0.3321, 0.6619, 0.9979], ["Si", 0.3354, 0.1651, 0.9999], ["Si", 0.4971, 0.5002, 0.9995], ["Si", 0.6712, 0.8304, 0.9996], ["Si", 0.501, 0.0, 0.0012], ["Si", 0.6663, 0.3394, 0.0011], ["Si", 0.8344, 0.6669, 0.0012], ["Si", 0.8257, 0.1639, 0.9995], ["C", 0.1686, 0.6667, 0.0129], ["C", 0.3359, 0.9998, 0.0141], ["C", 0.1684, 0.1651, 0.0128], ["C", 0.3276, 0.4951, 0.0128], ["C", 0.5025, 0.8324, 0.0114], ["C", 0.4976, 0.3333, 0.0134], ["C", 0.6663, 0.6648, 0.0141], ["C", 0.833, 0.0011, 0.0134], ["C", 0.6639, 0.1685, 0.0135], ["C", 0.8355, 0.5015, 0.0138], ["C", 0.003, 0.8329, 0.0142], ["C", 0.9956, 0.3304, 0.0123], ["Si", 0.1671, 0.6664, 0.0533], ["Si", 0.334, 0.0001, 0.0541], ["Si", 0.1675, 0.1668, 0.0535], ["Si", 0.3316, 0.4987, 0.053], ["Si", 0.5005, 0.8327, 0.053], ["Si", 0.499, 0.3333, 0.0536], ["Si", 0.6663, 0.6662, 0.0538], ["Si", 0.833, 0.0003, 0.0536], ["Si", 0.666, 0.167, 0.0538], ["Si", 0.8339, 0.5006, 0.0538], ["Si", 0.0007, 0.8329, 0.054], ["Si", 0.9992, 0.3326, 0.0531], ["C", 0.1667, 0.5, 0.067], ["C", 0.3333, 0.8333, 0.067], ["C", 0.1667, 1.0, 0.067], ["C", 0.3333, 0.3333, 0.067], ["C", 0.5, 0.6667, 0.067], ["C", 0.5, 0.1667, 0.067], ["C", 0.6667, 0.5, 0.067], ["C", 0.8333, 0.8333, 0.067], ["C", 0.6667, 1.0, 0.067], ["C", 0.8333, 0.3333, 0.067], ["C", 0.0, 0.6667, 0.067], ["C", 0.0, 0.1667, 0.067], ["Si", 0.1667, 0.5, 0.1074], ["Si", 0.3333, 0.8333, 0.1074], ["Si", 0.1667, 1.0, 0.1074], ["Si", 0.3333, 0.3333, 0.1074], ["Si", 0.5, 0.6667, 0.1074], ["Si", 0.5, 0.1667, 0.1074], ["Si", 0.6667, 0.5, 0.1074], ["Si", 0.8333, 0.8333, 0.1074], ["Si", 0.6667, 1.0, 0.1074], ["Si", 0.8333, 0.3333, 0.1074], ["Si", 0.0, 0.6667, 0.1074], ["Si", 0.0, 0.1667, 0.1074], ["C", 0.1667, 0.6667, 0.1209], ["C", 0.3333, 0.0, 0.1209], ["C", 0.1667, 0.1667, 0.1209], ["C", 0.3333, 0.5, 0.1209], ["C", 0.5, 0.8333, 0.1209], ["C", 0.5, 0.3333, 0.1209], ["C", 0.6667, 0.6667, 0.1209], ["C", 0.8333, 0.0, 0.1209], ["C", 0.6667, 0.1667, 0.1209], ["C", 0.8333, 0.5, 0.1209], ["C", 0.0, 0.8333, 0.1209], ["C", 0.0, 0.3333, 0.1209], ["Si", 0.1667, 0.6667, 0.1611], ["Si", 0.3333, 0.0, 0.1611], ["Si", 0.1667, 0.1667, 0.1611], ["Si", 0.3333, 0.5, 0.1611], ["Si", 0.5, 0.8333, 0.1611], ["Si", 0.5, 0.3333, 0.1611], ["Si", 0.6667, 0.6667, 0.1611], ["Si", 0.8333, 0.0, 0.1611], ["Si", 0.6667, 0.1667, 0.1611], ["Si", 0.8333, 0.5, 0.1611], ["Si", 0.0, 0.8333, 0.1611], ["Si", 0.0, 0.3333, 0.1611], ["C", 1.0, 0.5, 0.1744], ["C", 0.1667, 0.8333, 0.1744], ["C", 0.0, 0.0, 0.1744], ["C", 0.1667, 0.3333, 0.1744], ["C", 0.3333, 0.6667, 0.1744], ["C", 0.3333, 0.1667, 0.1744], ["C", 0.5, 0.5, 0.1744], ["C", 0.6667, 0.8333, 0.1744], ["C", 0.5, 1.0, 0.1744], ["C", 0.6667, 0.3333, 0.1744], ["C", 0.8333, 0.6667, 0.1744], ["C", 0.8333, 0.1667, 0.1744], ["Si", 1.0, 0.5, 0.2148], ["Si", 0.1667, 0.8333, 0.2148], ["Si", 0.0, 0.0, 0.2148], ["Si", 0.1667, 0.3333, 0.2148], ["Si", 0.3333, 0.6667, 0.2148], ["Si", 0.3333, 0.1667, 0.2148], ["Si", 0.5, 0.5, 0.2148], ["Si", 0.6667, 0.8333, 0.2148], ["Si", 0.5, 1.0, 0.2148], ["Si", 0.6667, 0.3333, 0.2148], ["Si", 0.8333, 0.6667, 0.2148], ["Si", 0.8333, 0.1667, 0.2148], ["C", 0.1667, 0.6667, 0.2283], ["C", 0.3333, 0.0, 0.2283], ["C", 0.1667, 0.1667, 0.2283], ["C", 0.3333, 0.5, 0.2283], ["C", 0.5, 0.8333, 0.2283], ["C", 0.5, 0.3333, 0.2283], ["C", 0.6667, 0.6667, 0.2283], ["C", 0.8333, 0.0, 0.2283], ["C", 0.6667, 0.1667, 0.2283], ["C", 0.8333, 0.5, 0.2283], ["C", 0.0, 0.8333, 0.2283], ["C", 0.0, 0.3333, 0.2283], ["H", 0.1667, 0.6667, 0.2511], ["H", 0.3333, 0.0, 0.2511], ["H", 0.1667, 0.1667, 0.2511], ["H", 0.3333, 0.5, 0.2511], ["H", 0.5, 0.8333, 0.2511], ["H", 0.5, 0.3333, 0.2511], ["H", 0.6667, 0.6667, 0.2511], ["H", 0.8333, 0.0, 0.2511], ["H", 0.6667, 0.1667, 0.2511], ["H", 0.8333, 0.5, 0.2511], ["H", 0.0, 0.8333, 0.2511], ["H", 0.0, 0.3333, 0.2511], ["O", 0.3192, 0.6835, 0.6222], ["O", 0.6711, 0.4563, 0.6653], ["O", 0.2684, 0.4052, 0.9184], ["O", 0.8835, 0.8453, 0.92], ["O", 0.4681, 0.2755, 0.7701], ["Si", 0.9386, 0.2125, 0.833], ["O", 0.4365, 0.3, 0.8755], ["Si", 0.4458, 0.6749, 0.8735], ["O", 0.2677, 0.4766, 0.6716], ["O", 0.1933, 0.6345, 0.7059], ["O", 0.4315, 0.6025, 0.7221], ["O", 0.3108, 0.9106, 0.8584], ["Sc", 0.8213, 0.7124, 0.7782], ["Si", 0.5607, 0.4555, 0.8851], ["O", 0.8117, 0.6997, 0.8212], ["O", 0.1295, 0.2908, 0.9647], ["O", 0.8889, 0.3573, 0.7189], ["Si", 0.3292, 0.4584, 0.7034], ["O", 0.8783, 0.1863, 0.799], ["O", 0.1364, 0.1912, 0.6619], ["O", 0.8983, 0.8235, 0.6817], ["O", 0.7109, 0.5247, 0.8674], ["Si", 0.7305, 0.7432, 0.6907], ["O", 0.4955, 0.0098, 0.9627], ["O", 0.1534, 0.9487, 0.6584], ["O", 0.0255, 0.1259, 0.8336], ["O", 0.2989, 0.1524, 0.6209], ["O", 0.3406, 0.1424, 0.9646], ["O", 0.192, 0.3496, 0.7227], ["O", 0.5894, 0.4383, 0.9186], ["Si", 0.307, 0.7494, 0.7854], ["Si", 0.7266, 0.5297, 0.8326], ["Si", 0.9334, 0.1001, 0.7769], ["O", 0.0686, 0.4302, 0.7637], ["Sc", 0.301, 0.856, 0.7238], ["O", 0.1062, 0.8689, 0.8196], ["O", 0.8001, 0.6413, 0.621], ["Sc", 0.0316, 0.5559, 0.7347], ["O", 0.0396, 0.3893, 0.8345], ["O", 0.2929, 0.4112, 0.8252], ["Si", 0.1113, 0.2927, 0.9298], ["O", 0.4211, 0.7388, 0.9037], ["Sc", 0.877, 0.4455, 0.6483], ["O", 0.9857, 0.9777, 0.967], ["Si", 0.9717, 0.9797, 0.8976], ["O", 0.6305, 0.2082, 0.9241], ["Sc", 0.869, 0.3968, 0.788], ["O", 0.4318, 0.3947, 0.6934], ["O", 0.0127, 0.0091, 0.6192], ["Si", 0.7869, 0.2018, 0.733], ["Si", 0.997, 0.4965, 0.9311], ["O", 0.0065, 0.5101, 0.9656], ["Si", 0.6091, 0.9422, 0.6929], ["O", 0.4346, 0.8537, 0.6884], ["Si", 0.3317, 0.9987, 0.9503], ["O", 0.785, 0.1466, 0.9649], ["O", 0.3373, 0.1188, 0.8295], ["Si", 0.533, 0.2144, 0.7475], ["O", 0.692, 0.009, 0.6633], ["O", 0.4956, 0.5095, 0.9656], ["O", 0.8975, 0.9388, 0.7859], ["O", 0.1684, 0.3493, 0.6195], ["Sc", 0.3852, 0.3103, 0.806], ["O", 0.6996, 0.8287, 0.9644], ["O", 0.0091, 0.527, 0.6171], ["O", 0.5692, 0.4548, 0.8191], ["Si", 0.85, 0.8337, 0.9532], ["Si", 0.6756, 0.0033, 0.6301], ["O", 0.6993, 0.6035, 0.7104], ["Sc", 0.2662, 0.7839, 0.8942], ["O", 0.813, 0.4502, 0.8218], ["O", 0.8421, 0.6882, 0.9663], ["O", 0.8187, 0.1455, 0.6174], ["O", 0.6699, 0.992, 0.9174], ["O", 0.34, 0.463, 0.769], ["Si", 0.47, 0.6208, 0.7568], ["O", 0.7057, 0.3422, 0.6195], ["O", 0.9985, 0.3494, 0.923], ["Si", 0.1732, 0.3635, 0.7572], ["O", 0.5307, 0.005, 0.6188], ["Si", 0.2141, 0.4992, 0.8315], ["O", 0.6714, 0.8584, 0.6174], ["O", 0.8643, 0.1173, 0.7471], ["O", 0.5552, 0.8049, 0.8538], ["O", 0.8504, 0.9374, 0.873], ["O", 0.9972, 0.3585, 0.6604], ["Si", 0.6822, 0.3753, 0.9332], ["Sc", 0.9626, 0.9174, 0.8347], ["Si", 0.0457, 0.8139, 0.6796], ["O", 0.3267, 0.9833, 0.9163], ["O", 0.6689, 0.3603, 0.9671], ["O", 0.68, 0.8473, 0.7051], ["O", 0.2292, 0.6188, 0.808], ["Sc", 0.2432, 0.6687, 0.6663], ["O", 0.3375, 0.658, 0.9637], ["Sc", 0.4216, 0.5825, 0.9352], ["O", 0.4437, 0.7482, 0.7695], ["Si", 0.152, 0.0779, 0.6409], ["O", 0.1105, 0.207, 0.7727], ["O", 0.1146, 0.6377, 0.9151], ["Si", 0.6532, 0.5636, 0.6411], ["Si", 0.1308, 0.3371, 0.6533], ["O", 0.6941, 0.2313, 0.759], ["O", 0.6637, 0.0828, 0.7124], ["O", 0.0395, 0.1326, 0.9147], ["Si", 0.5988, 0.4385, 0.6984], ["O", 0.2792, 0.5946, 0.8612], ["O", 0.801, 0.1585, 0.8534], ["Si", 0.2768, 0.9451, 0.8253], ["O", 0.8429, 0.4758, 0.922], ["O", 0.2009, 0.8574, 0.9657], ["Sc", 0.6915, 0.9822, 0.875], ["O", 0.628, 0.6519, 0.7643], ["O", 0.6365, 0.6763, 0.6616], ["Sc", 0.3134, 0.0959, 0.875], ["O", 0.5075, 0.5752, 0.8866], ["O", 0.0285, 0.665, 0.6656], ["O", 0.3622, 0.9013, 0.8024], ["O", 0.0973, 0.9742, 0.8791], ["O", 0.2021, 0.7367, 0.7593], ["O", 0.8906, 0.5684, 0.7651], ["O", 0.5985, 0.3182, 0.7182], ["Si", 0.6585, 0.0908, 0.9407], ["O", 0.5138, 0.4945, 0.6203], ["O", 0.1159, 0.8375, 0.7107], ["O", 0.4236, 0.0511, 0.7381]]}, "definitions": "The barrier for holes is the channel's valence edge less the insulator's, and that for electrons is the insulator's conduction edge less the channel's. By our own rule, the glass's valence edge passes over one filled level for every 20 anions, which in oxides usually puts it 0.2 to 0.7 eV under the highest, and with nitrogen can put it further. Its conduction edge passes over up to as many empty levels that are spread over fewer than ten atoms.", "run_times": ["r²SCAN and HSE06 on the channel's crystal (8 atoms): 8 s on 16 vCPUs (Intel Xeon).", "melt, quench and vibrations of the glass with PET-MAD, 6 runs (114 atoms): 978 to 2,525 s each on 4 vCPUs (AMD EPYC, Intel Xeon).", "r²SCAN relaxation of the glass in the DFT code, 6 runs (114 atoms): 125 to 663 s each on 16 vCPUs (AMD EPYC, Intel Xeon).", "levels of the glass in the DFT code, once with HSE06 and twice with dielectric-dependent PBE0, 6 runs (114 atoms): 268 to 544 s each on 16 vCPUs (AMD EPYC, Intel Xeon).", "melt and quench of the insulator on the channel with PET-MAD, 10 runs (294 atoms): 718 to 2,287 s each on 16 vCPUs (AMD EPYC, Intel Xeon).", "r²SCAN relaxation of the stack in the DFT code, 10 runs (390 atoms): 190 to 456 s each on 16 vCPUs (AMD EPYC, Intel Xeon)."]}